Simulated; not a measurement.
{"formula": "Ti6IrZn", "space_group": "Pm-3", "property": "magnetic ground state among collinear orders", "method": {"name": "r²SCAN", "program": "dft", "known_error": "On metals with no moment on V to Ni or in an f shell in our tests, it told rightly whether a magnet has a net moment or is an antiferromagnet in 4 of 7, gave moments to 7 of 18 that have no magnetic order, and made weak magnets' moments several times too large. Its competing phases and elements may have used any of our builds. Put on one zero, their energies agreed within 0.13 meV per atom in nine of ten, but about one magnetic run in fifty ended in another state."}, "notes": ["The moments are spins alone, and a site's is that within a sphere whose radius is about 0.4 of its atom's shortest bond.", "The values with spin–orbit coupling rest on a further run, with no atom moved and the spins started along c. All the others leave it out.", "r²SCAN can give a metal moments that are too large, or that the real one lacks, and can choose the wrong order."], "caution": "Some of these results are doubtful; see the notes after them.", "structure": {"cell": {"a": 5.029}, "sites": [["Ti", "6f", 0.2499, 0, 0.5], ["Ir", "1a", 0, 0, 0], ["Zn", "1b", 0.5, 0.5, 0.5]], "relaxed_in": "r²SCAN", "starting_structure": "a calculated one from the Open Quantum Materials Database"}, "values": {"magnetic_order": "ferromagnetic", "kind_of_order_is_decided_in_this_method": false, "net_moment_μB_per_formula_unit": 3.68, "magnetisation_T": 0.34, "site_moments_μB": {"Ti": 0.45, "Ir": -0.07}, "spin_polarisation_at_fermi_level_percent": -5, "with_spin_orbit": {"sizes_of_spin_moments_μB": {"Ti": 0.44}, "net_spin_moment_μB_per_formula_unit": 3.6}, "without_it_on_the_same_k_points": {"sizes_of_spin_moments_μB": {"Ti": 0.44}, "net_spin_moment_μB_per_formula_unit": 3.59}, "list_of_orders": [{"order": "parallel spins", "energy_meV_per_magnetic_atom": 0}, {"order": "spins opposed in half of the Ti–Ti pairs at 2.51 Å and half at 3.08 Å", "energy_meV_per_magnetic_atom": 0.7}, {"order": "spins opposed in 1/6 of the Ti–Ti pairs at 2.51 Å and 2/3 at 3.08 Å", "energy_meV_per_magnetic_atom": 1.6}, {"order": "spins opposed in none of the Ti–Ti pairs at 2.51 Å and 2/3 at 3.08 Å", "energy_meV_per_magnetic_atom": 6.2}]}, "ground_state": {"method": "r²SCAN", "program": "dft", "energy_above_hull_meV_per_atom": 16}, "notes_on_the_results": {"notes": ["By their coarse meshes of k-points, the list's energies can be several meV off.", "The polarisation is averaged over about 0.1 eV, and is negative since it favours the minority spin.", "The magnetic order is undecided, since the lowest states are too close to rank with confidence. One of them has opposed spins and no net moment, and the values are for another.", "This is the lowest state found from 13 collinear starts. The list's distances and energies, per Ti, are from rougher runs with fewer k-points, on the structure relaxed from parallel spins. With the two compared states relaxed and with the full k-points, the best other state lies within 0.1 meV per Ti of it. The list leaves out further states, from +6.6 up."]}}